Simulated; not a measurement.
{"formula": "CsAcSnS4", "space_group": "P2_1/m", "property": "effective masses", "method": {"name": "r²SCAN+rVV10 without spin–orbit coupling or phonons, as the bare bands' conductivity masses, averaged over each edge's carriers at 300 K", "program": "The DFT code and BoltzTraP2 26.3.1", "known_error": "In our tests against HSE06 with spin–orbit coupling, r²SCAN's mean masses were 8% off for the electrons of 12 semiconductors and 13% off for the holes of nine, which were mostly too light."}, "notes": ["A carrier's mass is the harmonic mean over directions.", "The distance to the next band is the least at one k-point, among the states within 0.1 eV of the edge.", "Coordinates of k are in the reciprocal axes of the conventional cell.", "The remaining notes are on the crystal's structure and ground state.", "The gap in r²SCAN+rVV10 is typically 20 to 30% too narrow, by our tests."], "values": {"electron_mass_mₑ": 0.83, "electron_masses_by_direction_mₑ": {"along b": 0.46, "at 12° from a": 0.89, "at 12° from the normal to the ab plane": 3.3}, "electron_density_of_states_mass_mₑ": 1.1, "effective_density_of_conduction_states_at_300_K_per_cm3": 2.7e+19, "conduction_bottom_at": "zone-boundary point k = (0.5, 0, 0)", "distance_to_the_next_conduction_band_eV": 0.09, "hole_mass_mₑ": 0.79, "hole_masses_by_direction_mₑ": {"along b": 0.29, "along a": 4.0, "normal to the ab plane": 26}, "hole_density_of_states_mass_mₑ": 2.1, "effective_density_of_valence_states_at_300_K_per_cm3": 7.8e+19, "valence_top_at": "Γ", "distance_to_the_next_valence_band_eV": 0.22}, "structure": {"cell": {"a": 7.047, "b": 6.95, "c": 9.47, "beta": 108}, "sites": [["Cs", "2e", 0.2355, 0.25, 0.4381], ["Ac", "2e", 0.2654, 0.25, 0.9456], ["Sn", "2e", 0.7161, 0.25, 0.8199], ["S", "2e", 0.917, 0.25, 0.6614], ["S", "2e", 0.9218, 0.25, 0.0747], ["S", "4f", 0.488, 0.5129, 0.7888]], "relaxed_in": "r²SCAN+rVV10", "starting_structure": "a calculated one from the Alexandria database"}, "ground_state": {"method": "r²SCAN+rVV10", "program": "dft", "energy_above_hull_meV_per_atom": 5, "magnetic_order": "none"}, "run_times": {"this_property": ["r²SCAN+rVV10 single point with band energies, 6 runs (14 atoms, 24 k-points): from 17 s (bands at 163 k-points) to 75 s (bands at 320 k-points) on 16 vCPUs, summing to 3.2 min.", "BoltzTraP2, band interpolation and Boltzmann transport (14 atoms, 5 bands, 684 irreducible k-points): 19 s on 4 vCPUs (AMD EPYC).", "Together these used 52 vCPU-minutes."]}}